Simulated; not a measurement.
{"formula": "Ag2HgGeS4", "space_group": "I-42m", "property": "lattice thermal conductivity", "of": {"temperature_K": 600}, "method": {"name": "the phonons' Boltzmann equation with three-phonon, four-phonon and isotope scattering, and wave-like tunnelling between branches, on forces from r²SCAN", "program": "The DFT code, phono3py 4.13 and FourPhonon 1.3, with our own scripts for the force constants", "known_error": "In our tests near 300 K, some in PBEsol, crystals that were too anharmonic for this method or had imaginary modes came out at 0.3 to 4 times the measured value."}, "notes": ["The crystal is taken as perfectly ordered, and any mixing of its elements on one kind of site, as in a solid solution, would usually lower the conductivity, and greatly if their masses differ widely.", "Wavevectors q are in the reciprocal axes of the conventional cell.", "The values leave out spin–orbit coupling.", "The remaining notes are on the crystal's structure and ground state.", "r²SCAN puts Cu's and Ag's filled d levels too high, so such a compound's gap is typically 0.6 to 1.1 eV too narrow, and can close."], "caution": "Some of these results are doubtful; see the notes after them.", "values": {"conductivity_W_per_m_K": null}, "structure": {"cell": {"a": 5.627, "c": 11.701}, "sites": [["Ag", "4d", 0, 0.5, 0.25], ["Hg", "2a", 0, 0, 0], ["Ge", "2b", 0, 0, 0.5], ["S", "8i", 0.2232, 0.2232, 0.3837]], "relaxed_in": "r²SCAN", "starting_structure": "a calculated one from the Alexandria database"}, "ground_state": {"method": "r²SCAN", "program": "dft", "energy_above_hull_meV_per_atom": 11, "magnetic_order": "none"}, "notes_on_the_results": {"notes": ["The conductivity isn't settled, since in displacements as large as thermal motion's at 600 K the cubic forces are 33.9% of the harmonic ones, and we trust force constants of the lattice at rest only up to 30%. The fitted force constants give no imaginary phonon.", "Its phonons' widths are on average 24.0% of their frequencies, counting none as over 100%, where we trust this perturbation theory only up to 8%. Without four-phonon scattering, whose calculated rates are unsure once they are so high, the mean width would be 12.0%. The solution itself came to 0.31 W/(m K), as a mean over directions. That and the figures below may be far off, and count as no values. In our tests, crystals that were too anharmonic mostly came out at 0.4 to 0.9 times their measured conductivities, but CuI at 4 times. The force constants were fitted to the forces in 140 randomly displaced supercells, with Born charges found by perturbation theory with r²SCAN.", "By direction, the solution came to 0.32 W/(m K) in the plane of a and b, and 0.29 along c.", "The heat capacity is 1.75 MJ/(m³ K). In displacements as large as classical thermal motion's, the cubic forces are 34% of the harmonic ones. The strongest bonds set that figure, which says little of a loosely held atom. Over all the modes, most of which carry little heat, the phonons' widths are on average 24.0% of their frequencies, and would be 12.0% without four-phonon scattering. Four-phonon collisions make 56% of the scattering of those that carry the heat.", "Half of the heat is carried by phonons below 34 cm⁻¹, and nine tenths below 227, in a spectrum that reaches 386 and whose widest gap runs from 269 to 340. Half is carried by free paths of over 0.65 nm, in modes that hold 1.7% of the heat capacity. Half is carried by phonons that are faster than 1.2 km/s, and half by those that live longer than 0.61 ps. These medians follow whichever modes still carry the heat, so more scattering can raise them.", "By frequency, in steps of 50 cm⁻¹ from zero, the shares of the heat are 64, 14, 4, 2, 8, 1, 0 and 6%. By branch, counted from the lowest at each wavevector, the first 6 carry 19, 19, 5, 3, 15 and 5%, and the other 18 together 35%.", "These are the 8 modes with the largest shares of the heat on this mesh of 1,210 wavevectors, each with its number of equivalent wavevectors, its frequency, speed and lifetime, and their joint share: branch 5 at q = (1/11, 0, 1/5), ×8, 28 cm⁻¹, 2.9 km/s, 2.0 ps, 4.5%; branch 2 at q = (1/11, 0, 0), ×4, 10 cm⁻¹, 1.9 km/s, 7.8 ps, 4.4%; branch 1 at q = (1/11, 0, 1/5), ×8, 10 cm⁻¹, 1.2 km/s, 9.6 ps, 3.9%; branch 1 at q = (1/11, 1/11, 0), ×4, 10 cm⁻¹, 1.2 km/s, 12 ps, 2.3%; branch 5 at q = (1/11, 1/11, 1/5), ×8, 36 cm⁻¹, 2.3 km/s, 1.7 ps, 2.3%; branch 1 at q = (1/11, 1/11, 1/5), ×8, 13 cm⁻¹, 1.2 km/s, 5.9 ps, 2.2%; branch 2 at q = (1/11, 0, 1/5), ×8, 16 cm⁻¹, 1.7 km/s, 2.5 ps, 2.1%; branch 1 at q = (1/11, 0, 0), ×4, 10 cm⁻¹, 1.5 km/s, 5.9 ps, 2.0%. The modes nearest Γ also stand for the longer waves that the mesh misses, so their shares, and those of the lowest frequencies, depend on the mesh. The four-phonon rates are sampled at random, so the lifetime and share of a mode that is scattered mostly that way can be far off.", "It would be 63% higher without four-phonon scattering, the same with one isotope of each element, and the same by relaxation times, which treat every collision as resisting the flow. Tunnelling between modes gives 73% of it, or 0.23 W/(m K), which is left out of the shares of the heat above. Our own correction for the longest sound waves, which phono3py's mesh samples poorly, gives 3% of the conductivity. In grains of 100 nm, whose walls scatter every phonon, it is 0.31 W/(m K), or 100% as much. Of the heat in those grains, tunnelling aside, half is carried below 36 cm⁻¹ and nine tenths below 230, and the lowest three branches carry 40%. With the bulk crystal's tunnelling, the conductivity within such a grain is 0.32 W/(m K) along a, 0.32 along b and 0.29 along c. Tunnelling isn't calculated again for the mean values without four-phonon scattering, with one isotope of each element and in grains, but is held at 0.23 W/(m K).", "By the fitted force constants, the lowest optical mode at Γ is 22 cm⁻¹, moving the atoms mostly perpendicular to c, with 46% of its kinetic energy on Ag and 45% on Hg; and the lowest mode of the waves that double the cell, at q = (1/2, 0, 1/2), is 21 cm⁻¹, with 50% of its kinetic energy on Hg and 41% on Ag. Under 40 cm⁻¹ the fit can be off by tens of cm⁻¹, and can hide a weak instability.", "At 600 K its phonons are strongly damped. Heat then also shifts their frequencies, which is left out, and can change the value by a third or more.", "A separate calculation of its harmonic spectrum, by frozen waves, found no imaginary mode at its own wavevectors.", "The remaining notes are on the crystal's structure and ground state.", "The crystal lies 11 meV per atom above another structure of this formula, one from the Materials Project in space group Pc."]}, "run_times": {"this_property": ["Drawing of randomly displaced supercells: 2 s on 4 vCPUs (AMD EPYC).", "r²SCAN single point, 80 runs: from 8 s (40 atoms, 9 k-points) to 19 s (40 atoms, 12 k-points) on 16 vCPUs (AMD EPYC), summing to 16 min.", "r²SCAN single point, 64 runs: from 14 s (24 atoms, 9 k-points) to 31 s (40 atoms, 6 k-points) on 4 vCPUs (AMD EPYC), summing to 25 min.", "r²SCAN DFPT permittivity and Born charges with their ground state (8 atoms, 200 k-points, further k-points of its own for the field's response): 34 s on 16 vCPUs (AMD EPYC).", "phono3py and FourPhonon, phonon Boltzmann transport with three-phonon scattering and randomly sampled four-phonon processes, after a fit of force constants to given forces (8 atoms, 1,210 three-phonon q-points): 2.6 min on 16 vCPUs (AMD EPYC).", "Together these used 6.7 vCPU-hours."]}}